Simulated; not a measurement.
{"formula": "BiSbS3", "space_group": "Pnma", "property": "spin–orbit splittings at the band edges", "method": {"name": "r²SCAN with spin–orbit coupling", "program": "dft", "known_error": "In our tests on 11 semiconductors with no atom heavier than tellurium, r²SCAN's split-off energies were typically 5% under the measured ones (in Carrier and Wei, arXiv:cond-mat/0403409), while its gaps are usually too narrow, and its spin splittings have had only one test against measurement (Sakano et al., arXiv:1205.3005)."}, "notes": ["The bands, and so the gap, were made self-consistent with spin–orbit coupling, with no atom moved.", "The crystal has an inversion, which with time reversal keeps every level twofold, so no band's spins are split.", "Coordinates of k are in the reciprocal axes of the conventional cell.", "The remaining notes are on the crystal's structure and ground state.", "Without spin–orbit coupling, the gap in r²SCAN+rVV10 of a compound of Pb, Bi or Po can be far wider than the real one, as it is in PbTe and Bi₂Te₃.", "With spin–orbit coupling a gap in r²SCAN+rVV10 is usually too narrow, so it needn't be nearer the real one than the gap without."], "values": {"r²SCAN_gap_without_the_coupling_eV": 1.37, "r²SCAN_gap_with_the_coupling_eV": 1.06, "valence_top_at": "near k = (0.38, 0, 0)", "conduction_bottom_at": "Γ", "valence_spin_splitting_meV": 0, "valence_spin_splitting_coefficient_α_eV_Å": 0, "conduction_spin_splitting_meV": 0, "conduction_spin_splitting_coefficient_α_eV_Å": 0}, "structure": {"cell": {"a": 11.317, "b": 3.932, "c": 11.14}, "sites": [["Bi", "4c", 0.0083, 0.25, 0.1695], ["Sb", "4c", 0.3481, 0.25, 0.9595], ["S", "4c", 0.0501, 0.25, 0.624], ["S", "4c", 0.2069, 0.25, 0.3097], ["S", "4c", 0.3775, 0.25, 0.56]], "relaxed_in": "r²SCAN+rVV10", "starting_structure": "a calculated one from the Materials Project"}, "ground_state": {"method": "r²SCAN+rVV10", "program": "dft", "energy_above_hull_meV_per_atom": 2, "magnetic_order": "none"}, "notes_on_the_results": {"notes": ["Without the coupling, neither edge is a threefold level that lies clear of the other bands, so no split-off energy is given."]}, "run_times": {"this_property": ["r²SCAN single point, 2 runs (20 atoms): 10 s (20 k-points) and 18 s (90 k-points) on 4 vCPUs (AMD EPYC).", "r²SCAN single point with band energies, 2 runs (20 atoms, 20 k-points): 11 s (bands at 22 k-points) and 12 s (bands at 59 k-points) on 16 vCPUs (AMD EPYC).", "r²SCAN single point with band energies (20 atoms, 20 k-points, bands at 14 k-points): 19 s on 4 vCPUs (AMD EPYC).", "r²SCAN+SOC single point with band energies (20 atoms, 20 k-points, with a search for the band edges over many further k-points): 24 s on 16 vCPUs (Intel Xeon).", "Together these used 16 vCPU-minutes."]}}